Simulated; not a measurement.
{"formula": "Sr2Al2Si3", "space_group": "C2/m", "property": "band gap", "method": {"name": "HSE06, without phonons or spin–orbit coupling", "program": "dft", "known_error": "In our tests HSE06 closed several narrow gaps, of up to 0.3 eV, and an optical one of 0.75 eV. A zero can also be false where the real crystal has a lower symmetry."}, "structure": {"cell": {"a": 16.706, "b": 4.174, "c": 12.089, "beta": 125.46}, "sites": [["Sr", "4i", 0.1185, 0, 0.4591], ["Sr", "4i", 0.2323, 0, 0.8385], ["Al", "4i", 0.0816, 0, 0.1414], ["Al", "4i", 0.4671, 0, 0.1943], ["Si", "4i", 0.1039, 0, 0.9511], ["Si", "4i", 0.3522, 0, 0.715], ["Si", "4i", 0.4371, 0, 0.3857]], "relaxed_in": "r²SCAN", "starting_structure": "a calculated one from the Alexandria database"}, "values": {"band_gap_eV": 0.0}, "ground_state": {"method": "r²SCAN", "program": "dft", "energy_above_hull_meV_per_atom": 50, "band_gap_eV": 0.0, "magnetic_order": "none"}, "run_times": {"this_property": ["HSE06 single point with band energies (14 atoms, 54 k-points, bands at 11 k-points): 24 s on 16 vCPUs (AMD EPYC)."]}}